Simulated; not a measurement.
{"formula": "LaAuZnP2", "space_group": "P3m1", "property": "Pockels effect", "method": {"name": "r²SCAN perturbation theory for χ⁽²⁾, the Raman tensors, the Born charges and the vibrations at Γ, in a clamped cell at 0 K and at low optical frequency", "program": "The DFT code, with our own scripts for combining those by Veithen, Gonze and Ghosez's formula", "known_error": "The error of these figures isn't known, since our tests against measurement counted no such run."}, "notes": ["The values leave out spin–orbit coupling.", "The remaining notes are on the crystal's structure and ground state.", "The ground state's two gaps alone don't show whether spin–orbit coupling has inverted the bands."], "caution": "The crystal's structure or ground state is in some doubt; see the notes after the results.", "structure": {"cell": {"a": 4.189, "c": 6.857}, "sites": [["La", "1a", 0, 0, 0], ["Au", "1b", "1/3", "2/3", 0.3318], ["Zn", "1c", "2/3", "1/3", 0.6159], ["P", "1b", "1/3", "2/3", 0.7302], ["P", "1c", "2/3", "1/3", 0.2534]], "relaxed_in": "r²SCAN", "starting_structure": "a calculated one, made by putting other elements into a structure from the Materials Project or the Crystallography Open Database and relaxing it with the learned potential PET-OMat"}, "values": {"largest_r_pm_per_V": null, "largest_n3r_pm_per_V": null, "largest_n3r_over_the_permittivity_along_the_field_pm_per_V": null}, "ground_state": {"method": "r²SCAN", "program": "dft", "energy_above_hull_meV_per_atom": 36, "magnetic_order": "none"}, "notes_on_the_results": {"notes": ["This run failed a check, so its figures are only in these notes, as calculated, and aren't given as values. In r²SCAN the gap is only 0.09 eV, under our limit of 0.3 eV, below which a response of third order may be far off. In r²SCAN the least direct gap is only 0.13 eV, under our limit of 0.7 eV, below which a response of third order depends strongly on the gap, and may not be converged. In r²SCAN the gap is only 0.09 eV, under our limit of 0.1 eV, below which the response to a field may not be converged.", "The electrons' response keeps r²SCAN's own gap, which is about 0.1 eV on its k-mesh, though a mesh can miss the band edges. The cell is clamped, as above its acoustic resonances, so the part that a piezoelectric strain adds is left out.", "r in pm/V, with its electrons' and its ions' parts in brackets, and x along a and z along c: r₂₂ = −41.8 (−38.2, −3.62), r₁₃ = +33.8 (−0.40, +34.2), r₃₃ = −10.2 (−19.7, +9.46), r₅₁ = +1.10 (−0.59, +1.69), and symmetry gives the rest.", "The largest coefficient for any polarisation of the light and direction of the field is 53.8 pm/V, for light polarised along a and a field at θ = 51° from z and φ = 90° from x. The clamped permittivity along that field is 37.4.", "Of that coefficient, taken as positive, the electrons give +29.4 pm/V and the ions +24.3. The ions' largest parts come from the vibrations at 184 cm⁻¹ (+17.3 pm/V, with its kinetic energy 74% on P and 18% on La) and 73 cm⁻¹ (+4.23 pm/V, with 55% on Au, 21% on Zn, 14% on P and 11% on La).", "The electrons' refractive index n at low frequency is 5.192 for light polarised across c and 4.277 along it. A field E changes the refractive index n by −n³rE/2.", "The product n³r reaches 7527 pm/V, for about the same light and field as r.", "The ratio of n³r to the clamped permittivity along the field reaches 202 pm/V, for about the same light and field as r.", "The remaining notes are on the crystal's structure and ground state.", "In r²SCAN, a gap as narrow as this crystal's is often half the real one, or less."]}, "run_times": {"this_property": ["r²SCAN DFPT Raman tensors and χ⁽²⁾ with their ground state (5 atoms, 144 k-points, 7,488-point k-mesh for the density and further k-points of its own for the field's response): 27 min on 16 vCPUs (AMD EPYC).", "r²SCAN DFPT Γ-point phonons, permittivity and Born charges with their ground state (5 atoms, 450 k-points, 3,267-point k-mesh for the density and further k-points of its own for the field's response): 3.8 min on 16 vCPUs (AMD EPYC).", "Together these used 8.1 vCPU-hours."]}}